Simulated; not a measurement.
{"formula": "PbIr2O6", "space_group": "P-31m", "property": "magnetic ground state among collinear orders", "method": {"name": "r²SCAN", "program": "The DFT code, and the DFT code for spin–orbit coupling, in r²SCAN's locally collinear form", "known_error": "On oxides and halides that come out as metals without a U in our tests, it told rightly whether a magnet has a net moment or is an antiferromagnet in 25 of 44, and gave moments to 32 of 38 that have no magnetic order. Its competing phases and elements may have used any of our builds. Put on one zero, their energies agreed within 0.13 meV per atom in nine of ten, but about one magnetic run in fifty ended in another state."}, "notes": ["The moments are spins alone, and a site's is that within a sphere whose radius is about 0.4 of its atom's shortest bond. That holds only a third to three quarters of a 4d or 5d ion's spin.", "The values with spin–orbit coupling rest on a further run, with no atom moved and the spins started along c. All the others leave it out.", "The polarisation is averaged over about 0.1 eV.", "Without a U, r²SCAN can turn an insulating oxide or halide with moments into a metal.", "r²SCAN can give a metal moments that are too large, or that the real one lacks, and can choose the wrong order."], "caution": "Some of these results are doubtful; see the notes after them.", "structure": {"cell": {"a": 5.293, "c": 5.017}, "sites": [["Pb", "1a", 0, 0, 0], ["Ir", "2d", "1/3", "2/3", 0.5], ["O", "6k", 0.3783, 0, 0.292]], "relaxed_in": "r²SCAN", "starting_structure": "a calculated one, made by putting other elements into a structure from the Materials Project or the Crystallography Open Database and relaxing it with the learned potential PET-OMat"}, "values": {"magnetic_order": "ferromagnetic", "kind_of_order_is_decided_in_this_method": true, "net_moment_μB_per_formula_unit": 2.02, "magnetisation_T": 0.19, "site_moments_μB": {"Ir": 0.43, "O": 0.12}, "spin_polarisation_at_fermi_level_percent": 67, "with_spin_orbit": {"sizes_of_spin_moments_μB": {"Ir": 0.0}, "net_spin_moment_μB_per_formula_unit": 0.0}, "without_it_on_the_same_k_points": {"sizes_of_spin_moments_μB": {"Ir": 0.43}, "net_spin_moment_μB_per_formula_unit": 2.0}, "list_of_orders": [{"order": "parallel spins", "energy_meV_per_magnetic_atom": 0}, {"order": "spins opposed in none of the Ir–Ir pairs at 3.06 Å, all at 5.02 Å and none at 6.11 Å", "energy_meV_per_magnetic_atom": 6.9}, {"order": "spins opposed in 1/3 of the Ir–Ir pairs at 3.06 Å, all at 5.02 Å and all at 6.11 Å", "energy_meV_per_magnetic_atom": 25}, {"order": "spins opposed in 1/3 of the Ir–Ir pairs at 3.06 Å, none at 5.02 Å and all at 6.11 Å", "energy_meV_per_magnetic_atom": 26}]}, "ground_state": {"method": "r²SCAN", "program": "The DFT code, and the DFT code for spin–orbit coupling, in r²SCAN's locally collinear form", "energy_above_hull_meV_per_atom": 73}, "notes_on_the_results": {"notes": ["By their coarse meshes of k-points, the list's energies can be several meV off.", "This is the lowest state found from ten collinear starts. The list's distances and energies, per Ir, are from rougher runs with fewer k-points, on the structure relaxed from parallel spins. With the full k-points, and relaxed only where that promised a gain, the best other state lies 4.9 meV per Ir higher. The list leaves out further states, from +30 up.", "The Ir ions lie on a symmetry axis and, by a rough count from the net moment, may have their d level partly filled, and no run started from a Jahn–Teller distortion that alternates from ion to ion. So r²SCAN could have missed a gap that needs such a distortion, or an order of the orbitals or charges.", "Its states at the Fermi level have no value with spin–orbit coupling, since the ground state and the further runs with it and without it don't all have the same net moment, which may or may not be the coupling's doing.", "The moments vanish in a run with spin–orbit coupling, so the magnetic order that is given may exist only without it.", "The run with the coupling was started afresh, and also from larger moments. The starts ended within 0.1 meV per atom of each other, and the first is given.", "With spin–orbit coupling, Ir's spin density can point many ways within each atom, and r²SCAN has no unique form for that. The run with it takes the locally collinear form, which follows the spin's direction at each point. The gap and Ir's spin can depend strongly on that choice, and on the code. The projected form, which is the DFT code's default and takes only the spin along one axis, tends to give narrower gaps, and the multicollinear form wider ones. None is known to be the most accurate.", "The integral of the spin density's size, whatever its direction, is 0.00 μB per formula unit with the coupling and 2.05 without it."]}}